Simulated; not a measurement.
{"series": "on α-cristobalite SiO₂(101) with 4.9 single silanols per nm²: SiMe₃Cl binds at O–H and loses L as HL", "what_changes": "which ligand L reacts", "about": "These values are gathered from the members' own records, and the series may have further members that aren't given here. A pair of members is compared in the methods that have both. The methods disagree on it if two put it in opposite orders, each by more than any stated margin, and it's otherwise too close to tell if one is within that margin. Signs are counted likewise. A percentage is null where the mean size is within the margin. Agreement between methods doesn't show that they're right.", "quantities": [{"quantity": "the barrier from the lowest earlier minimum on the surface to the saddle, in eV", "methods_and_checks": ["Plane-wave PAW DFT on slabs in the DFT code, with no zero-point terms. A learned potential proposed the structures, r²SCAN+rVV10 converged them, and any other method is a single point on those. This sort of step missed our check against measurements. Against 4 measured apparent activation energies, of silanes with silica's OH and of water with Al–CH₃, with zero-point terms added, r²SCAN+rVV10 was off by 0.27 eV on average (31% of their mean size), and too low in 2. On the same structures the error was 0.26 eV (30%) in HSE06-D3(BJ), 0.28 eV (33%) in rev-vdW-DF2, 0.48 eV (56%) in RPBE. Of 5 differences over 0.3 eV between those cases, r²SCAN+rVV10 had the right sign in 3, and was off by 0.45 eV (55%) on average. One reference was measured in supercritical CO₂, and one is our slope through two measured rates. No barrier of a metal precursor, or on a nitride, was checked. As a rough test of energies, one molecule's ligand exchanges in r²SCAN+rVV10 released this share of a whole cycle's measured heat, which includes the film's condensation: 72% for Al₂O₃. RPBE has no dispersion term, so can put a state that dispersion binds, as it does a large adsorbed molecule, far too high. The methods' agreement is therefore also counted without it. A value “on a cluster” is a hybrid's on the slab, corrected to the named method on a cluster that is cut from it, and so isn't independent of that hybrid's."], "members": [{"member": "Cl", "r²SCAN+rVV10": 1.03, "CCSD(T) on a cluster": 1.12, "HSE06-D3(BJ)": 1.09, "rev-vdW-DF2": 1.0, "RPBE": 1.27, "ωB97M-V": 1.05}, {"member": "Me", "note": "Its own record lists a doubt.", "r²SCAN+rVV10": 1.89, "CCSD(T) on a cluster": 2.07, "HSE06-D3(BJ)": 1.95, "rev-vdW-DF2": 1.89, "RPBE": 2.05, "ωB97M-V": 2.0}], "agreement": {"margin": 0.03, "all methods but CCSD(T) on a cluster and RPBE": {"on_each_member's_sign": {"agree": 2, "disagree": 0}, "on_each_pair's_order": {"agree": 1, "disagree": 0}}, "all methods": {"on_each_member's_sign": {"agree": 2, "disagree": 0}, "on_each_pair's_order": {"agree": 1, "disagree": 0}}, "HSE06-D3(BJ) against r²SCAN+rVV10": {"on_each_member's_sign": {"agree": 2, "disagree": 0}, "on_each_pair's_order": {"agree": 1, "disagree": 0}, "mean_difference": 0.06, "mean_absolute_difference_as_percent_of_the_mean_size": 4.1, "mean_absolute_difference_in_changes_between_members_as_percent_of_their_mean_size": 0.0}, "rev-vdW-DF2 against r²SCAN+rVV10": {"on_each_member's_sign": {"agree": 2, "disagree": 0}, "on_each_pair's_order": {"agree": 1, "disagree": 0}, "mean_difference": -0.015, "mean_absolute_difference_as_percent_of_the_mean_size": 1.0, "mean_absolute_difference_in_changes_between_members_as_percent_of_their_mean_size": 3.5}, "ωB97M-V against r²SCAN+rVV10": {"on_each_member's_sign": {"agree": 2, "disagree": 0}, "on_each_pair's_order": {"agree": 1, "disagree": 0}, "mean_difference": 0.065, "mean_absolute_difference_as_percent_of_the_mean_size": 4.5, "mean_absolute_difference_in_changes_between_members_as_percent_of_their_mean_size": 10.5}, "CCSD(T) on a cluster against r²SCAN+rVV10": {"on_each_member's_sign": {"agree": 2, "disagree": 0}, "on_each_pair's_order": {"agree": 1, "disagree": 0}, "mean_difference": 0.135, "mean_absolute_difference_as_percent_of_the_mean_size": 9.2, "mean_absolute_difference_in_changes_between_members_as_percent_of_their_mean_size": 10.5}, "RPBE against r²SCAN+rVV10": {"on_each_member's_sign": {"agree": 2, "disagree": 0}, "on_each_pair's_order": {"agree": 1, "disagree": 0}, "mean_difference": 0.2, "mean_absolute_difference_as_percent_of_the_mean_size": 13.7, "mean_absolute_difference_in_changes_between_members_as_percent_of_their_mean_size": 9.3}}}, {"quantity": "the largest rise on the whole way from the reactants to the products, any desorption included, in eV", "methods_and_checks": ["Plane-wave PAW DFT on slabs in the DFT code, with no zero-point terms. A learned potential proposed the structures, r²SCAN+rVV10 converged them, and any other method is a single point on those. This sort of step missed our check against measurements. Against 4 measured apparent activation energies, of silanes with silica's OH and of water with Al–CH₃, with zero-point terms added, r²SCAN+rVV10 was off by 0.27 eV on average (31% of their mean size), and too low in 2. On the same structures the error was 0.26 eV (30%) in HSE06-D3(BJ), 0.28 eV (33%) in rev-vdW-DF2, 0.48 eV (56%) in RPBE. Of 5 differences over 0.3 eV between those cases, r²SCAN+rVV10 had the right sign in 3, and was off by 0.45 eV (55%) on average. One reference was measured in supercritical CO₂, and one is our slope through two measured rates. No barrier of a metal precursor, or on a nitride, was checked. As a rough test of energies, one molecule's ligand exchanges in r²SCAN+rVV10 released this share of a whole cycle's measured heat, which includes the film's condensation: 72% for Al₂O₃. RPBE has no dispersion term, so can put a state that dispersion binds, as it does a large adsorbed molecule, far too high. The methods' agreement is therefore also counted without it. A value “on a cluster” is a hybrid's on the slab, corrected to the named method on a cluster that is cut from it, and so isn't independent of that hybrid's."], "members": [{"member": "Cl", "r²SCAN+rVV10": 1.03, "CCSD(T) on a cluster": 1.12, "HSE06-D3(BJ)": 1.09, "rev-vdW-DF2": 1.0, "RPBE": 1.38, "ωB97M-V": 1.05}, {"member": "Me", "note": "Its own record lists a doubt.", "r²SCAN+rVV10": 1.89, "CCSD(T) on a cluster": 2.07, "HSE06-D3(BJ)": 1.95, "rev-vdW-DF2": 1.89, "RPBE": 2.18, "ωB97M-V": 2.0}], "agreement": {"margin": 0.03, "all methods but CCSD(T) on a cluster and RPBE": {"on_each_member's_sign": {"agree": 2, "disagree": 0}, "on_each_pair's_order": {"agree": 1, "disagree": 0}}, "all methods": {"on_each_member's_sign": {"agree": 2, "disagree": 0}, "on_each_pair's_order": {"agree": 1, "disagree": 0}}, "HSE06-D3(BJ) against r²SCAN+rVV10": {"on_each_member's_sign": {"agree": 2, "disagree": 0}, "on_each_pair's_order": {"agree": 1, "disagree": 0}, "mean_difference": 0.06, "mean_absolute_difference_as_percent_of_the_mean_size": 4.1, "mean_absolute_difference_in_changes_between_members_as_percent_of_their_mean_size": 0.0}, "rev-vdW-DF2 against r²SCAN+rVV10": {"on_each_member's_sign": {"agree": 2, "disagree": 0}, "on_each_pair's_order": {"agree": 1, "disagree": 0}, "mean_difference": -0.015, "mean_absolute_difference_as_percent_of_the_mean_size": 1.0, "mean_absolute_difference_in_changes_between_members_as_percent_of_their_mean_size": 3.5}, "ωB97M-V against r²SCAN+rVV10": {"on_each_member's_sign": {"agree": 2, "disagree": 0}, "on_each_pair's_order": {"agree": 1, "disagree": 0}, "mean_difference": 0.065, "mean_absolute_difference_as_percent_of_the_mean_size": 4.5, "mean_absolute_difference_in_changes_between_members_as_percent_of_their_mean_size": 10.5}, "CCSD(T) on a cluster against r²SCAN+rVV10": {"on_each_member's_sign": {"agree": 2, "disagree": 0}, "on_each_pair's_order": {"agree": 1, "disagree": 0}, "mean_difference": 0.135, "mean_absolute_difference_as_percent_of_the_mean_size": 9.2, "mean_absolute_difference_in_changes_between_members_as_percent_of_their_mean_size": 10.5}, "RPBE against r²SCAN+rVV10": {"on_each_member's_sign": {"agree": 2, "disagree": 0}, "on_each_pair's_order": {"agree": 1, "disagree": 0}, "mean_difference": 0.32, "mean_absolute_difference_as_percent_of_the_mean_size": 21.9, "mean_absolute_difference_in_changes_between_members_as_percent_of_their_mean_size": 7.0}}}, {"quantity": "the saddle's energy from the gas, in eV", "methods_and_checks": ["Plane-wave PAW DFT on slabs in the DFT code, with no zero-point terms. A learned potential proposed the structures, r²SCAN+rVV10 converged them, and any other method is a single point on those. This sort of step missed our check against measurements. Against 4 measured apparent activation energies, of silanes with silica's OH and of water with Al–CH₃, with zero-point terms added, r²SCAN+rVV10 was off by 0.27 eV on average (31% of their mean size), and too low in 2. On the same structures the error was 0.26 eV (30%) in HSE06-D3(BJ), 0.28 eV (33%) in rev-vdW-DF2, 0.48 eV (56%) in RPBE. Of 5 differences over 0.3 eV between those cases, r²SCAN+rVV10 had the right sign in 3, and was off by 0.45 eV (55%) on average. One reference was measured in supercritical CO₂, and one is our slope through two measured rates. No barrier of a metal precursor, or on a nitride, was checked. As a rough test of energies, one molecule's ligand exchanges in r²SCAN+rVV10 released this share of a whole cycle's measured heat, which includes the film's condensation: 72% for Al₂O₃. RPBE has no dispersion term, so can put a state that dispersion binds, as it does a large adsorbed molecule, far too high. The methods' agreement is therefore also counted without it. A value “on a cluster” is a hybrid's on the slab, corrected to the named method on a cluster that is cut from it, and so isn't independent of that hybrid's."], "members": [{"member": "Cl", "r²SCAN+rVV10": 0.46, "CCSD(T) on a cluster": 0.56, "HSE06-D3(BJ)": 0.43, "rev-vdW-DF2": 0.48, "RPBE": 1.38, "ωB97M-V": 0.47}, {"member": "Me", "note": "Its own record lists a doubt.", "r²SCAN+rVV10": 1.36, "CCSD(T) on a cluster": 1.52, "HSE06-D3(BJ)": 1.33, "rev-vdW-DF2": 1.4, "RPBE": 2.18, "ωB97M-V": 1.45}], "agreement": {"margin": 0.03, "all methods but CCSD(T) on a cluster and RPBE": {"on_each_member's_sign": {"agree": 2, "disagree": 0}, "on_each_pair's_order": {"agree": 1, "disagree": 0}}, "all methods": {"on_each_member's_sign": {"agree": 2, "disagree": 0}, "on_each_pair's_order": {"agree": 1, "disagree": 0}}, "HSE06-D3(BJ) against r²SCAN+rVV10": {"on_each_member's_sign": {"agree": 2, "disagree": 0}, "on_each_pair's_order": {"agree": 1, "disagree": 0}, "mean_difference": -0.03, "mean_absolute_difference_as_percent_of_the_mean_size": 3.3, "mean_absolute_difference_in_changes_between_members_as_percent_of_their_mean_size": 0.0}, "rev-vdW-DF2 against r²SCAN+rVV10": {"on_each_member's_sign": {"agree": 2, "disagree": 0}, "on_each_pair's_order": {"agree": 1, "disagree": 0}, "mean_difference": 0.03, "mean_absolute_difference_as_percent_of_the_mean_size": 3.3, "mean_absolute_difference_in_changes_between_members_as_percent_of_their_mean_size": 2.2}, "ωB97M-V against r²SCAN+rVV10": {"on_each_member's_sign": {"agree": 2, "disagree": 0}, "on_each_pair's_order": {"agree": 1, "disagree": 0}, "mean_difference": 0.05, "mean_absolute_difference_as_percent_of_the_mean_size": 5.5, "mean_absolute_difference_in_changes_between_members_as_percent_of_their_mean_size": 8.9}, "CCSD(T) on a cluster against r²SCAN+rVV10": {"on_each_member's_sign": {"agree": 2, "disagree": 0}, "on_each_pair's_order": {"agree": 1, "disagree": 0}, "mean_difference": 0.13, "mean_absolute_difference_as_percent_of_the_mean_size": 14.3, "mean_absolute_difference_in_changes_between_members_as_percent_of_their_mean_size": 6.7}, "RPBE against r²SCAN+rVV10": {"on_each_member's_sign": {"agree": 2, "disagree": 0}, "on_each_pair's_order": {"agree": 1, "disagree": 0}, "mean_difference": 0.87, "mean_absolute_difference_as_percent_of_the_mean_size": 95.6, "mean_absolute_difference_in_changes_between_members_as_percent_of_their_mean_size": 11.1}}}, {"quantity": "the adsorption energy, in eV", "methods_and_checks": ["Plane-wave PAW DFT on slabs in the DFT code, with no zero-point terms. A learned potential proposed the structures, r²SCAN+rVV10 converged them, and any other method is a single point on those. This sort of step missed our check against measurements. Against 4 measured apparent activation energies, of silanes with silica's OH and of water with Al–CH₃, with zero-point terms added, r²SCAN+rVV10 was off by 0.27 eV on average (31% of their mean size), and too low in 2. On the same structures the error was 0.26 eV (30%) in HSE06-D3(BJ), 0.28 eV (33%) in rev-vdW-DF2, 0.48 eV (56%) in RPBE. Of 5 differences over 0.3 eV between those cases, r²SCAN+rVV10 had the right sign in 3, and was off by 0.45 eV (55%) on average. One reference was measured in supercritical CO₂, and one is our slope through two measured rates. No barrier of a metal precursor, or on a nitride, was checked. As a rough test of energies, one molecule's ligand exchanges in r²SCAN+rVV10 released this share of a whole cycle's measured heat, which includes the film's condensation: 72% for Al₂O₃. RPBE has no dispersion term, so can put a state that dispersion binds, as it does a large adsorbed molecule, far too high. The methods' agreement is therefore also counted without it. A value “on a cluster” is a hybrid's on the slab, corrected to the named method on a cluster that is cut from it, and so isn't independent of that hybrid's."], "members": [{"member": "Cl", "r²SCAN+rVV10": -0.56, "CCSD(T) on a cluster": -0.57, "HSE06-D3(BJ)": -0.66, "rev-vdW-DF2": -0.51, "RPBE": 0.11, "ωB97M-V": -0.58}, {"member": "Me", "note": "Its own record lists a doubt.", "r²SCAN+rVV10": -0.54, "CCSD(T) on a cluster": -0.54, "HSE06-D3(BJ)": -0.61, "rev-vdW-DF2": -0.49, "RPBE": 0.14, "ωB97M-V": -0.55}], "agreement": {"margin": 0.03, "all methods but CCSD(T) on a cluster and RPBE": {"on_each_member's_sign": {"agree": 2, "disagree": 0}, "on_each_pair's_order": {"agree": 0, "disagree": 0, "too_close_to_tell": 1}}, "all methods": {"on_each_member's_sign": {"agree": 0, "disagree": 2}, "on_each_pair's_order": {"agree": 0, "disagree": 0, "too_close_to_tell": 1}}, "HSE06-D3(BJ) against r²SCAN+rVV10": {"on_each_member's_sign": {"agree": 2, "disagree": 0}, "on_each_pair's_order": {"agree": 0, "disagree": 0, "too_close_to_tell": 1}, "mean_difference": -0.085, "mean_absolute_difference_as_percent_of_the_mean_size": 15.5, "mean_absolute_difference_in_changes_between_members_as_percent_of_their_mean_size": null}, "rev-vdW-DF2 against r²SCAN+rVV10": {"on_each_member's_sign": {"agree": 2, "disagree": 0}, "on_each_pair's_order": {"agree": 0, "disagree": 0, "too_close_to_tell": 1}, "mean_difference": 0.05, "mean_absolute_difference_as_percent_of_the_mean_size": 9.1, "mean_absolute_difference_in_changes_between_members_as_percent_of_their_mean_size": null}, "ωB97M-V against r²SCAN+rVV10": {"on_each_member's_sign": {"agree": 2, "disagree": 0}, "on_each_pair's_order": {"agree": 0, "disagree": 0, "too_close_to_tell": 1}, "mean_difference": -0.015, "mean_absolute_difference_as_percent_of_the_mean_size": 2.7, "mean_absolute_difference_in_changes_between_members_as_percent_of_their_mean_size": null}, "CCSD(T) on a cluster against r²SCAN+rVV10": {"on_each_member's_sign": {"agree": 2, "disagree": 0}, "on_each_pair's_order": {"agree": 0, "disagree": 0, "too_close_to_tell": 1}, "mean_difference": -0.005, "mean_absolute_difference_as_percent_of_the_mean_size": 0.9, "mean_absolute_difference_in_changes_between_members_as_percent_of_their_mean_size": null}, "RPBE against r²SCAN+rVV10": {"on_each_member's_sign": {"agree": 0, "disagree": 2}, "on_each_pair's_order": {"agree": 0, "disagree": 0, "too_close_to_tell": 1}, "mean_difference": 0.675, "mean_absolute_difference_as_percent_of_the_mean_size": 122.7, "mean_absolute_difference_in_changes_between_members_as_percent_of_their_mean_size": null}}}, {"quantity": "the reaction energy, in eV", "methods_and_checks": ["Plane-wave PAW DFT on slabs in the DFT code, with no zero-point terms. A learned potential proposed the structures, r²SCAN+rVV10 converged them, and any other method is a single point on those. This sort of step missed our check against measurements. Against 4 measured apparent activation energies, of silanes with silica's OH and of water with Al–CH₃, with zero-point terms added, r²SCAN+rVV10 was off by 0.27 eV on average (31% of their mean size), and too low in 2. On the same structures the error was 0.26 eV (30%) in HSE06-D3(BJ), 0.28 eV (33%) in rev-vdW-DF2, 0.48 eV (56%) in RPBE. Of 5 differences over 0.3 eV between those cases, r²SCAN+rVV10 had the right sign in 3, and was off by 0.45 eV (55%) on average. One reference was measured in supercritical CO₂, and one is our slope through two measured rates. No barrier of a metal precursor, or on a nitride, was checked. As a rough test of energies, one molecule's ligand exchanges in r²SCAN+rVV10 released this share of a whole cycle's measured heat, which includes the film's condensation: 72% for Al₂O₃. RPBE has no dispersion term, so can put a state that dispersion binds, as it does a large adsorbed molecule, far too high. The methods' agreement is therefore also counted without it. A value “on a cluster” is a hybrid's on the slab, corrected to the named method on a cluster that is cut from it, and so isn't independent of that hybrid's."], "members": [{"member": "Cl", "r²SCAN+rVV10": -0.3, "HSE06-D3(BJ)": -0.38, "rev-vdW-DF2": -0.27, "RPBE": 0.18, "ωB97M-V": -0.36}, {"member": "Me", "note": "Its own record lists a doubt.", "r²SCAN+rVV10": -1.64, "HSE06-D3(BJ)": -1.69, "rev-vdW-DF2": -1.55, "RPBE": -1.1, "ωB97M-V": -1.64}], "agreement": {"margin": 0.03, "all methods but RPBE": {"on_each_member's_sign": {"agree": 2, "disagree": 0}, "on_each_pair's_order": {"agree": 1, "disagree": 0}}, "all methods": {"on_each_member's_sign": {"agree": 1, "disagree": 1}, "on_each_pair's_order": {"agree": 1, "disagree": 0}}, "HSE06-D3(BJ) against r²SCAN+rVV10": {"on_each_member's_sign": {"agree": 2, "disagree": 0}, "on_each_pair's_order": {"agree": 1, "disagree": 0}, "mean_difference": -0.065, "mean_absolute_difference_as_percent_of_the_mean_size": 6.7, "mean_absolute_difference_in_changes_between_members_as_percent_of_their_mean_size": 2.2}, "rev-vdW-DF2 against r²SCAN+rVV10": {"on_each_member's_sign": {"agree": 2, "disagree": 0}, "on_each_pair's_order": {"agree": 1, "disagree": 0}, "mean_difference": 0.06, "mean_absolute_difference_as_percent_of_the_mean_size": 6.2, "mean_absolute_difference_in_changes_between_members_as_percent_of_their_mean_size": 4.5}, "ωB97M-V against r²SCAN+rVV10": {"on_each_member's_sign": {"agree": 2, "disagree": 0}, "on_each_pair's_order": {"agree": 1, "disagree": 0}, "mean_difference": -0.03, "mean_absolute_difference_as_percent_of_the_mean_size": 3.1, "mean_absolute_difference_in_changes_between_members_as_percent_of_their_mean_size": 4.5}, "RPBE against r²SCAN+rVV10": {"on_each_member's_sign": {"agree": 1, "disagree": 1}, "on_each_pair's_order": {"agree": 1, "disagree": 0}, "mean_difference": 0.51, "mean_absolute_difference_as_percent_of_the_mean_size": 52.6, "mean_absolute_difference_in_changes_between_members_as_percent_of_their_mean_size": 4.5}}}]}